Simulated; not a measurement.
{"material": "amorphous Si₇₁H₁₉O₁₀ at 2.207 g/cm³", "nominal_atomic_percent": {"H": 19.0, "O": 10.0, "Si": 71.0}, "how_its_cells_were_made": "Learned potentials (NEPs) cooled 6 melts of about 116 atoms (starting temperature 2500 to 3100 K) at 5.4 to 110 K/ps, at the stated density. Of several coolings of each, the amorphous one of lowest energy was annealed by the learned potential PET-MAD. The amorphous ones were 6 from NEP89. VASP, in r²SCAN+rVV10 without spin, then relaxed each glass's atoms at 0 K. Springs hindered gas molecules from forming while it was hot, and O from bonding to C or H. The density is an input. So fast a quench leaves far more dangling bonds than a real film has, and the composition may really crystallise or unmix.", "cell": "Number 3 of 6. One cell's values scatter about the glass's.", "atoms_in_the_cell": {"H": 22, "O": 12, "Si": 83}, "structure": {"method": "A learned potential's quench, last relaxed in r²SCAN+rVV10 by our DFT code.", "cubic_cell_side_angstrom": 12.418, "positions_angstrom": {"H": [[11.12, 6.33, 5.69], [9.18, 2.24, 5.62], [4.82, 11.7, 8.67], [9.28, 2.35, 11.02], [5.54, 1.29, 1.36], [7.97, 3.09, 8.98], [3.65, 9.13, 8.78], [3.47, 0.49, 9.44], [11.63, 3.85, 7.61], [2.45, 0.56, 7.61], [3.59, 8.4, 6.7], [4.87, 8.04, 9.72], [5.06, 11.65, 5.9], [11.59, 4.45, 10.18], [2.58, 11.1, 7.98], [9.89, 2.75, 8.03], [5.52, 7.38, 7.54], [7.64, 3.55, 6.84], [10.62, 4.37, 11.76], [10.1, 7.87, 4.34], [2.97, 5.8, 7.25], [5.61, 6.2, 5.93]], "O": [[7.82, 8.35, 5.89], [8.28, 10.75, 8.4], [9.82, 4.93, 7.31], [7.59, 6.05, 6.98], [6.03, 9.57, 4.52], [7.55, 8.31, 8.58], [9.73, 7.56, 7.42], [10.47, 10.71, 7.06], [6.13, 9.91, 7.13], [9.04, 0.53, 7.22], [8.81, 4.69, 4.9], [8.1, 10.94, 5.76]], "Si": [[8.27, 8.8, 0.0], [6.38, 2.28, 11.61], [12.2, 0.6, 8.11], [11.26, 1.75, 1.04], [1.93, 4.41, 1.34], [10.49, 5.44, 2.25], [4.04, 2.48, 11.69], [11.43, 9.01, 1.64], [5.58, 4.26, 3.23], [11.64, 10.6, 8.24], [7.83, 3.5, 0.7], [2.48, 1.4, 2.58], [0.32, 5.91, 1.99], [9.37, 0.92, 10.57], [2.05, 7.74, 11.45], [6.96, 10.82, 0.05], [9.52, 4.99, 0.12], [1.19, 2.46, 8.85], [4.77, 5.71, 4.82], [1.01, 4.72, 5.38], [11.0, 12.39, 11.97], [10.0, 1.31, 8.36], [11.38, 9.73, 10.45], [0.35, 10.1, 3.27], [3.62, 5.32, 8.52], [7.19, 0.17, 10.95], [3.14, 9.0, 5.42], [0.11, 0.95, 5.81], [12.01, 2.99, 4.65], [0.53, 3.93, 10.52], [6.06, 2.16, 4.3], [8.14, 7.55, 7.25], [3.73, 11.27, 5.36], [10.74, 6.3, 7.13], [0.58, 4.44, 7.65], [7.0, 9.73, 5.77], [8.99, 11.34, 7.07], [11.18, 7.36, 10.54], [9.93, 7.63, 2.88], [6.85, 5.8, 10.26], [5.45, 6.04, 12.18], [8.32, 1.65, 4.56], [0.56, 8.76, 7.53], [5.6, 11.22, 9.84], [0.83, 8.73, 5.17], [5.7, 0.51, 2.63], [1.33, 9.89, 10.71], [9.29, 0.02, 3.24], [7.37, 11.33, 2.28], [1.19, 6.69, 4.05], [3.37, 1.97, 9.52], [0.69, 2.82, 0.1], [8.43, 4.73, 6.49], [6.76, 5.44, 1.62], [4.34, 2.29, 6.03], [9.21, 2.24, 2.22], [2.43, 10.37, 2.06], [0.17, 1.51, 2.91], [4.09, 8.68, 2.08], [2.49, 11.24, 12.29], [0.03, 6.63, 8.6], [3.48, 7.32, 3.82], [7.73, 7.66, 2.07], [6.94, 9.85, 8.56], [2.4, 1.17, 0.26], [6.27, 9.33, 2.89], [2.21, 5.58, 10.36], [9.9, 3.88, 3.91], [3.52, 4.73, 12.07], [8.87, 6.82, 11.15], [10.24, 10.24, 0.06], [3.66, 11.96, 3.17], [0.07, 7.41, 0.23], [6.7, 3.52, 9.62], [3.34, 3.52, 2.92], [5.29, 6.87, 8.9], [4.25, 8.09, 12.27], [4.78, 3.24, 8.2], [4.69, 10.38, 11.81], [3.18, 4.08, 5.15], [2.53, 0.67, 6.13], [11.66, 12.08, 3.97], [2.34, 9.8, 8.62]]}}, "density": {"method": "It's an input.", "g_per_cm3": 2.21}, "pressure": {"method": "The static pressure at that density, in r²SCAN+rVV10 by our DFT code.", "known_error": "It was within 1.5 GPa of VASP's in 19 films. It depends on the quench, and isn't a prediction of a deposited film's stress.", "gpa": 1.4}, "thermal_conductivity": {"method": "Calculated by the harmonic theory of Allen and Feldman, in r²SCAN+rVV10 without spin, by our plane-wave PAW DFT code. That relaxed the cell's atoms again at its volume, to 0.003 eV/Å, and found its force constants by perturbation theory, at 500 eV and the k-point (¼, ¼, ¼). They were interpolated to 4×4×4 wavevectors, with the long-ranged forces of the Born charges. A mode's diffusivity sums its couplings to the others by the heat flux, and we gave that sum's delta function a Gaussian's standard deviation of 1.1 meV, which is four spacings of the lower half of the modes. The modes have Bose–Einstein statistics, and the structure is frozen at every temperature. Anharmonicity, the long free paths of sound waves, any electrons' heat and a film's interfaces are left out.", "known_error": "It failed its check, and can read far too low. For 17 films of silicon nitride, silicon and carbon at room temperature, it gave a median 0.7 of the measured value, and 0.4 to 1.0 for eight in ten. It told them apart no better than one constant does. Hydrogenated silicon came out at a third of the measured value, and a bulk diamond-like carbon at under a tenth. Three carbon films read 0.8 to 1.5 at room temperature, and 0.4 to 0.9 at 100 K.", "at_300_k_w_per_m_k": 0.588, "along_x_y_and_z_at_300_k_w_per_m_k": [0.602, 0.64, 0.522], "by_temperature_w_per_m_k": {"100 K": 0.355, "150 K": 0.462, "200 K": 0.525, "250 K": 0.563, "300 K": 0.588, "400 K": 0.616, "500 K": 0.631, "600 K": 0.639}}, "dielectric_response": {"method": "Perturbation theory in r²SCAN+rVV10 by our DFT code, on a shifted 2×2×2 mesh, with the ions' part from the harmonic modes at Γ. One soft mode can dominate that part in a cell.", "known_error": "These weren't checked against measurements, and defect levels in a quenched cell's gap can inflate them. In 16 cells the electronic constant was a median 7% above that of a method in VASP, and the static one 11%.", "electronic_dielectric_constant": 11.8, "static_dielectric_constant": 13.6, "mean_born_charges_e": {"H": -0.57, "O": -2.42, "Si": 0.5}}, "run_times": ["r²SCAN+rVV10 relaxation, perturbation theory with a field and Allen–Feldman sums in our DFT code (117 atoms): 2,070 s on 16 vCPUs (AMD EPYC)."]}